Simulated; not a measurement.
{"subject": "Diffusion of one Ir adatom at an A step (with a square microfacet), with Cu in every second site of its edge, of Ir(111)", "series": ["Ir adatoms at an A step (with a square microfacet) of Ir(111), with a solute in its edge, in which the solute changes"], "substrate": "The cell has Cu₂Ir₇₈ and one adatom, in 10.84 × 11.18 Å at 90°, and is 24.3 Å high. It was cut from the fcc crystal (a = 3.834 Å in r²SCAN+rVV10), with close-packed rows along x, and its lowest 40 atoms are held. The slab is the vicinal (3 2 2) face, whose straight steps have no kinks and lie only four or five rows apart. The added element's arrangement is a chosen model, and wasn't compared with others, such as mixed, clustered or misfitted ones. The clean slab was relaxed in each semilocal method, also from one random shake, which found nothing lower by over 0.02 eV. No other reconstruction was tried, whatever the real face does.", "method": {"r²SCAN+rVV10": "Plane-wave PAW in the DFT code, with a cutoff of 570 eV (the middle of a smooth one), 3 × 3 k-points centred on Γ, Gaussian smearing of 0.15 eV extrapolated to zero, and a dipole correction. Spin is collinear, with a free moment. Each site and saddle is converged to 0.03 eV/Å on DFT's own forces, and each saddle's DFT curvature along its path is negative or nearly zero, unless a doubt says otherwise. Forces had an SCF tolerance of 1e-6 eV an atom, which is looser than the default. Each energy had the default, and the program's search for lower electronic states.", "PBEsol": "Converged in the same way at its own lattice constant (-0.1%), with a cutoff of 420 eV. Its points began at r²SCAN+rVV10's, and it had no search of its own for other sites or paths.", "RPBE": "Converged in the same way at its own lattice constant (+1.4%), with a cutoff of 420 eV. Its points began at r²SCAN+rVV10's, and it had no search of its own for other sites or paths.", "search": "The learned potential PET-MAD-S v1.6.0, corrected to this case's 44 r²SCAN+rVV10 points, proposed the structures. From 22 unlike places it found 11 sites and traced 9 paths between sites, and 6 exchanges with one surface atom, of which DFT followed the lowest if it came within about 0.6 eV of the hops. Every energy here is DFT's, but which sites a saddle joins, and the stability of each point in other directions, rest on that corrected potential.", "left_out": "The energies have no zero-point or thermal part, and no spin–orbit coupling. The cell is neutral, and the surface has no defects but those named."}, "known_errors": ["Against 5 measured barriers along steps, r²SCAN+rVV10's median error is 35% (0.27 eV), and against 10 measured Ehrlich–Schwoebel barriers it is 0.15 eV (120% of their mean size), with 0.68 eV the worst. PBEsol's are 39% and 136%, and RPBE's 30% and 98%. Always guessing the median measured value would err by 18% and 0.05 eV (44%), so both miss our marks. It was noticed afterwards that one measured descent probably counts from a trap at the step's brink. Counted so, r²SCAN+rVV10's median error falls to 0.10 eV (85%), which still misses. Real steps have kinks, at which descent can be easier. On flat faces, mostly of metals, r²SCAN+rVV10's barriers have a median error of 26% against 87 measurements, which misses our mark of 20%.", "Against 26 measured adsorption energies of metal atoms, nearly all on metals, r²SCAN+rVV10's median error is 26% (0.53 eV; always guessing the measured median gives 15%), and it binds too strongly in 21. That misses our mark of 10%.", "A harder search from other starts, begun on another potential, was made for 7 random cases of this sort (1 slower one had not ended, and may do worse). It changed none of 27 barriers by over 0.03 eV, and 1 more had a value in only one of the searches. Rearranged structures are only met by chance, and it met one over 0.1 eV below the usual search's lowest in none of those cases.", "In 4 random cases at steps, one more layer with a finer k-mesh and more vacuum changed barriers by a mean of 0.02 eV (4% of their mean size) and at most 0.05 eV, and adsorption energies by a mean of 0.01 eV (1% or less of their mean size) and at most 0.01 eV. It changed one case's Ehrlich–Schwoebel barriers by more, from +0.09 to -0.06 eV by a hop, and from -0.07 to -0.16 by exchange. Wider terraces weren't tried. "], "meanings": "An adsorption energy is from the clean slab and the free atom, and is negative where the atom binds. The terrace's hop runs along the step, between the first and second rows behind the edge's own. A barrier for descending counts from the lowest site at the brink, or from the terrace's if the brink has none. An Ehrlich–Schwoebel barrier is the descent's saddle less that of the terrace's hop. In an exchange the adatom takes the place of an atom of the edge, and pushes it out to the step's foot. Exchange on the terrace and along the foot isn't covered, though on some (100) faces it is the terrace's easier move.", "energies_eV": {"barrier for hopping along the step's foot": {"r²SCAN+rVV10": 1.385, "PBEsol": 1.456, "RPBE": 1.289}, "barrier for descending by a hop": {"r²SCAN+rVV10": 1.132, "PBEsol": 1.252, "RPBE": 1.092}, "Ehrlich–Schwoebel barrier, by a hop": {"r²SCAN+rVV10": 0.525, "PBEsol": 0.54, "RPBE": 0.414}, "barrier for descending by exchange": {"r²SCAN+rVV10": 0.325, "PBEsol": 0.371, "RPBE": 0.395}, "Ehrlich–Schwoebel barrier, by exchange": {"r²SCAN+rVV10": -0.283, "PBEsol": -0.341, "RPBE": -0.283}, "energy at the step's foot, from the terrace": {"r²SCAN+rVV10": -1.307, "PBEsol": -1.308}, "adsorption energy at the step's foot": {"r²SCAN+rVV10": -6.871, "PBEsol": -7.576, "RPBE": -5.912}}, "agreement_between_methods": ["The barrier for hopping along the step's foot spans 0.167 eV among these 3 methods, or 12% of their mean size.", "The adsorption energy at the step's foot spans 1.664 eV among these 3 methods, or 25% of their mean size.", "Of descent by a hop and descent by exchange, descent by exchange is lower in r²SCAN+rVV10, PBEsol and RPBE.", "They agree on the sign of each energy that more than one of them gives."], "rates_per_second": {"about": "At 25, 100, 250 and 400 °C, for crossing one copy of that saddle from the site that its barrier counts from, by transition-state theory with no tunnelling or recrossing. Every method takes r²SCAN+rVV10's prefactors, which treat the adatom alone, on a held slab, as a quantum harmonic oscillator. The prefactors haven't been checked against measurements, and an error of 0.1 eV in a barrier changes a rate 49-fold at 25 °C and 5.6-fold at 400 °C.", "hopping on the terrace": {"prefactor": "3.0e12, 3.0e12, 3.0e12, 3.0e12 (from vibrations of 3.0, 3.1 and 4.7 THz at the site, and 3.0 and 4.9 THz across the saddle)", "r²SCAN+rVV10": "4.9e3, 2.9e5, 3.0e7, 3.9e8", "PBEsol": "2.8e2, 2.9e4, 5.7e6, 1.1e8", "RPBE": "1.3e3, 9.7e4, 1.4e7, 2.1e8", "fastest_over_slowest": "18, 10, 5.2, 3.6"}, "hopping along the step's foot": {"prefactor": "4.1e12, 4.1e12, 4.0e12, 4.0e12 (from vibrations of 2.8, 3.3 and 4.7 THz at the site, and 2.3 and 4.7 THz across the saddle)", "r²SCAN+rVV10": "1.6e-11, 8.0e-7, 1.8e-1, 1.7e2", "PBEsol": "1.0e-12, 8.8e-8, 3.8e-2, 5.1e1", "RPBE": "6.6e-10, 1.6e-5, 1.5e0, 9.0e2", "fastest_over_slowest": "6.7e2, 1.8e2, 41, 18"}, "descending by a hop": {"prefactor": "2.4e12, 2.4e12, 2.4e12, 2.4e12 (from vibrations of 2.3, 2.4 and 5.4 THz at the site, and 2.7 and 4.7 THz across the saddle)", "r²SCAN+rVV10": "1.8e-7, 1.2e-3, 3.0e1, 8.0e3", "PBEsol": "1.7e-9, 3.0e-5, 2.1e0, 1.0e3", "RPBE": "8.4e-7, 4.3e-3, 7.2e1, 1.6e4", "fastest_over_slowest": "5.1e2, 1.4e2, 35, 16"}, "descending by exchange": {"prefactor": "3.0e12, 3.0e12, 3.0e12, 3.0e12 (assumed to be that for hopping on the terrace, so these rates may be tenfold off or more)", "r²SCAN+rVV10": "9.8e6, 1.2e8, 2.2e9, 1.1e10", "PBEsol": "1.6e6, 3.0e7, 8.1e8, 5.0e9", "RPBE": "6.4e5, 1.4e7, 4.7e8, 3.3e9", "fastest_over_slowest": "15, 8.8, 4.7, 3.3"}}, "sites_and_saddles_in_r²SCAN+rVV10": {"terrace site": {"nearest_neighbours_A": "2 Ir at 2.41, 1 Ir at 2.43", "distance_beyond_the_edge's_row_A": -2.97, "height_over_the_edge's_row_A": 1.82, "most_displaced_atom_of_the_slab": "Ir, by 0.23 Å", "adatom's_Bader_charge_e": -0.09, "adatom's_Hirshfeld_moment_muB": 0.73, "cell's_moment_muB": 1.64, "change_in_the_work_function_eV": -0.35, "atoms_around_the_adatom_A": "Ir 0.00 0.00 0.00; Ir 1.51 -1.18 -1.47; Ir -1.51 -1.18 -1.47; Ir 0.00 1.39 -2.00; Cu 0.00 -3.33 -1.20; Ir 2.73 1.20 -2.03; Ir -2.73 1.20 -2.03; Ir 0.00 -0.76 -3.82"}, "saddle on the terrace": {"nearest_neighbours_A": "1 Ir at 2.40, 1 Ir at 2.41", "distance_beyond_the_edge's_row_A": -3.33, "height_over_the_edge's_row_A": 1.97, "most_displaced_atom_of_the_slab": "Ir, by 0.20 Å", "adatom's_Bader_charge_e": -0.05, "adatom's_Hirshfeld_moment_muB": 1.32, "cell's_moment_muB": 2.39, "change_in_the_work_function_eV": -0.39, "adatom's_rough_share_of_the_motion_along_the_path": 0.94, "atoms_around_the_adatom_A": "Ir 0.00 0.00 0.00; Ir 0.76 -1.59 -1.63; Ir -0.77 0.94 -2.09; Ir 1.97 0.82 -2.04; Ir -2.04 -1.42 -1.62; Ir -0.73 -3.68 -1.26; Ir 3.40 -1.45 -1.66; Ir 0.63 3.16 -2.57; Ir -3.46 0.82 -2.10; Ir -0.72 -1.15 -3.94"}, "site at the brink": {"energy_over_the_terrace_site_eV": -0.087, "nearest_neighbours_A": "1 Ir at 2.46, 2 Ir at 2.47", "distance_beyond_the_edge's_row_A": -1.43, "height_over_the_edge's_row_A": 2.02, "most_displaced_atom_of_the_slab": "Ir, by 0.11 Å", "adatom's_Bader_charge_e": -0.12, "adatom's_Hirshfeld_moment_muB": 0.11, "cell's_moment_muB": 0.16, "change_in_the_work_function_eV": -0.41, "atoms_around_the_adatom_A": "Ir 0.00 0.00 0.00; Ir 0.00 -1.80 -1.67; Ir 1.39 0.43 -2.00; Ir -1.39 0.43 -2.00; Ir 0.00 2.70 -2.53; Cu 2.73 -1.84 -1.69; Cu -2.73 -1.84 -1.69"}, "saddle of the descent by a hop": {"energy_over_the_terrace_site_eV": 1.045, "nearest_neighbours_A": "1 Ir at 2.31, 1 Cu at 2.39", "distance_beyond_the_edge's_row_A": 0.99, "height_over_the_edge's_row_A": 1.63, "most_displaced_atom_of_the_slab": "Cu, by 0.18 Å", "adatom's_Bader_charge_e": -0.13, "adatom's_Hirshfeld_moment_muB": 1.59, "cell's_moment_muB": 2.61, "change_in_the_work_function_eV": -0.23, "adatom's_rough_share_of_the_motion_along_the_path": 0.96, "atoms_around_the_adatom_A": "Ir 0.00 0.00 0.00; Ir -1.38 0.63 -1.74; Cu 1.54 0.60 -1.73; Ir 0.02 2.87 -2.19; Ir -1.34 -1.47 -3.46; Ir 1.37 -1.48 -3.49; Ir 0.02 0.81 -3.97"}, "saddle of the descent by exchange": {"energy_over_the_terrace_site_eV": 0.237, "nearest_neighbours_A": "1 Cu at 2.36, 1 Ir at 2.42, 1 Ir at 2.54, 1 Ir at 2.66", "distance_beyond_the_edge's_row_A": -0.68, "height_over_the_edge's_row_A": 1.47, "most_displaced_atom_of_the_slab": "Cu, by 1.04 Å, with its neighbours 1 Ir at 2.36, 1 Ir at 2.40, 1 Ir at 2.48, 1 Ir at 2.73 Å", "adatom's_Bader_charge_e": -0.2, "adatom's_Hirshfeld_moment_muB": 0.0, "change_in_the_work_function_eV": -0.14, "adatom's_rough_share_of_the_motion_along_the_path": 0.28, "atoms_around_the_adatom_A": "Ir 0.00 0.00 0.00; Cu -0.95 -1.85 -1.12; Ir 0.93 1.42 -1.72; Ir 2.05 -0.89 -1.22; Ir -1.74 1.21 -1.61; Ir -3.24 -0.94 -1.29; Ir 0.92 -0.79 -3.51; Ir -1.78 -0.77 -3.48; Ir -0.45 3.57 -2.16; Ir 3.63 1.24 -1.71"}, "site at the step's foot": {"energy_over_the_terrace_site_eV": -1.307, "nearest_neighbours_A": "1 Ir at 2.51, 2 Ir at 2.52, 1 Cu at 2.61, 1 Ir at 2.72", "distance_beyond_the_edge's_row_A": 2.24, "height_over_the_edge's_row_A": -0.02, "most_displaced_atom_of_the_slab": "Ir, by 0.11 Å", "adatom's_Bader_charge_e": -0.12, "adatom's_Hirshfeld_moment_muB": 0.48, "cell's_moment_muB": 1.66, "change_in_the_work_function_eV": -0.11, "atoms_around_the_adatom_A": "Ir 0.00 0.00 0.00; Ir -1.26 2.14 -0.40; Ir 1.40 0.08 -2.10; Ir -1.39 0.07 -2.10; Cu 1.40 2.18 -0.33; Ir -0.01 -2.17 -1.63; Ir 0.01 2.40 -2.64; Ir -2.71 -2.22 -1.72; Ir 2.74 -2.22 -1.71"}, "saddle along the step's foot": {"energy_over_the_terrace_site_eV": 0.077, "nearest_neighbours_A": "1 Ir at 2.38, 1 Ir at 2.53, 1 Cu at 2.78, 1 Ir at 2.79", "distance_beyond_the_edge's_row_A": 2.88, "height_over_the_edge's_row_A": -0.17, "most_displaced_atom_of_the_slab": "Ir, by 0.14 Å", "adatom's_Bader_charge_e": -0.09, "adatom's_Hirshfeld_moment_muB": 1.14, "cell's_moment_muB": 2.67, "change_in_the_work_function_eV": -0.16, "adatom's_rough_share_of_the_motion_along_the_path": 0.92}}, "clean_surface": {"work_function_eV": {"r²SCAN+rVV10": 5.34, "PBEsol": 5.34, "RPBE": 5.07}}, "free_atom": {"moment_muB": {"r²SCAN+rVV10": 3.0, "PBEsol": 3.0, "RPBE": 3.0}}, "run_times": ["r²SCAN+rVV10 relaxation of a bulk metal in the DFT code (1 atoms): 12 s on 8 vCPUs (AMD EPYC).", "r²SCAN+rVV10 relaxation of a clean slab (80 atoms): 2,186 s on 16 vCPUs (Intel Xeon).", "search for sites and paths on the learned potential PET-MAD-S v1.6.0 (81 atoms): 1,311 s on 8 vCPUs (AMD EPYC).", "r²SCAN+rVV10 single points that steer the search in the DFT code, 11 runs (81 atoms): 482 to 1,709 s each on 16 vCPUs (AMD EPYC, Intel Xeon).", "search for sites and paths on the learned potential PET-MAD-S v1.6.0, corrected to the DFT points so far (81 atoms): 419 s on 16 vCPUs (Intel Xeon).", "search for sites and paths on the learned potential PET-MAD-S v1.6.0, corrected to the DFT points so far, 2 runs (81 atoms): 372 to 484 s each on 8 vCPUs (AMD EPYC, Intel Xeon).", "r²SCAN+rVV10 points that settle a minimum, and its search for lower states, in the DFT code, 3 runs (81 atoms): 1,383 to 4,904 s each on 16 vCPUs (AMD EPYC, Intel Xeon).", "r²SCAN+rVV10 points that settle a saddle, and its search for lower states, in the DFT code, 5 runs (81 atoms): 1,767 to 4,395 s each on 16 vCPUs (AMD EPYC, Intel Xeon).", "r²SCAN+rVV10 single point of a clean slab, with the search for lower states, in the DFT code (80 atoms): 1,856 s on 16 vCPUs (Intel Xeon).", "r²SCAN+rVV10 states of a free atom in the DFT code (1 atoms): 242 s on 8 vCPUs (AMD EPYC).", "r²SCAN+rVV10 single points for the adatom's vibrations in the DFT code, 6 runs (81 atoms): 1,009 to 1,335 s each on 16 vCPUs (AMD EPYC).", "PBEsol relaxation of a bulk metal in the DFT code (1 atoms): 8 s on 8 vCPUs (AMD EPYC).", "PBEsol relaxation of a clean slab, 2 runs (80 atoms): 77 to 368 s each on 16 vCPUs (AMD EPYC, Intel Xeon).", "PBEsol single point of a clean slab, with the search for lower states, in the DFT code (80 atoms): 618 s on 16 vCPUs (AMD EPYC).", "PBEsol states of a free atom in the DFT code (1 atoms): 30 s on 8 vCPUs (AMD EPYC).", "PBEsol points that settle a minimum, and its search for lower states, in the DFT code, 3 runs (81 atoms): 459 to 1,087 s each on 16 vCPUs (AMD EPYC, Intel Xeon).", "PBEsol points that settle a saddle, and its search for lower states, in the DFT code, 5 runs (81 atoms): 645 to 1,112 s each on 16 vCPUs (AMD EPYC).", "RPBE relaxation of a bulk metal in the DFT code (1 atoms): 9 s on 8 vCPUs (AMD EPYC).", "RPBE relaxation of a clean slab, 2 runs (80 atoms): 57 to 574 s each on 16 vCPUs (AMD EPYC, Intel Xeon).", "RPBE single point of a clean slab, with the search for lower states, in the DFT code (80 atoms): 449 s on 16 vCPUs (AMD EPYC).", "RPBE states of a free atom in the DFT code (1 atoms): 49 s on 8 vCPUs (AMD EPYC).", "RPBE points that settle a minimum, and its search for lower states, in the DFT code, 3 runs (81 atoms): 618 to 1,298 s each on 16 vCPUs (AMD EPYC, Intel Xeon).", "RPBE points that settle a saddle, and its search for lower states, in the DFT code, 5 runs (81 atoms): 550 to 1,202 s each on 16 vCPUs (AMD EPYC, Intel Xeon)."]}